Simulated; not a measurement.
{"formula": "MnCo2GaC", "space_group": "P4/mmm", "property": "plasma frequency and Fermi velocity", "method": {"name": "r²SCAN", "program": "The DFT code and BoltzTraP2 26.3.1", "known_error": "In our tests on 28 metals, its plasma frequencies missed the measured ones by 13% in the median and were mostly too high, most of all in the magnets Fe and FeSn, at 1.7 and 2.6 times the measured."}, "notes": ["BoltzTraP2 interpolated the bands from 511 irreducible k-points. The sums over the Fermi surface are at 300 K, without spin–orbit coupling, averaged over magnetic domains. The plasma frequency is Drude's, unscreened. All electrons are taken to have one mean free path λ, which isn't calculated. Correlations that make electrons heavier are left out.", "These are the figures of the magnetic order that is given, and can change much with that order.", "The remaining notes are on the crystal's structure and ground state.", "r²SCAN puts the magnetic metals Cr, Fe and Co too low in energy beside many of their compounds, so one that has been made can seem unstable, most of all where that element is among its competing phases.", "r²SCAN can give a metal moments that are too large, or that the real one lacks, and can choose the wrong order."], "caution": "The crystal's structure or ground state is in some doubt; see the notes after the results.", "values": {"plasma_frequency_eV": 1.82, "rms_fermi_velocity_1e5_m_per_s": 1.89, "resistivity_times_mean_free_path_1e-16_ohm_m2": 32.1, "lowest_plasma_frequency_eV": 1.61, "highest_plasma_frequency_eV": 2.18, "resistivity_times_mean_free_path_along_best_axis_1e-16_ohm_m2": 23.5, "resistivity_times_mean_free_path_along_worst_axis_1e-16_ohm_m2": 39.3}, "structure": {"cell": {"a": 3.795, "c": 3.848}, "sites": [["Mn", "1a", 0, 0, 0], ["Co", "2e", 0, 0.5, 0.5], ["Ga", "1c", 0.5, 0.5, 0], ["C", "1b", 0, 0, 0.5]], "relaxed_in": "r²SCAN", "starting_structure": "a calculated one from the Alexandria database"}, "ground_state": {"method": "r²SCAN", "program": "dft", "energy_above_hull_meV_per_atom": 160, "magnetic_order": "antiferromagnetic"}, "notes_on_the_results": {"notes": ["The plasma frequency is 1.61 eV in the ab plane and 2.18 along c, with a root mean square of 1.82. On their own k-mesh, these sums have 0.39 states per eV and atom at the Fermi level.", "The resistivity times λ is 39.3 × 10⁻¹⁶ Ω m² in the ab plane and 23.5 along c, with a harmonic mean of 32.1.", "The remaining notes are on the crystal's structure and ground state.", "In its magnetic order, a distortion strains the crystal by up to 2.3%, which is averaged out in the structure that is given."]}, "run_times": {"this_property": ["r²SCAN single point with band energies, 3 runs (10 atoms, 800 k-points, spin-polarised): from 20 s (bands at 511 k-points) to 34 s (bands at 205 k-points) on 16 vCPUs, summing to 81 s.", "BoltzTraP2, band interpolation and Boltzmann transport, 2 runs (10 atoms, 8 bands): 7 s (205 irreducible k-points) and 7 s (511 irreducible k-points) on 4 vCPUs (AMD EPYC).", "Together these used 23 vCPU-minutes."]}}